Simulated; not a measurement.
{"formula": "FrCu2BrCl2", "space_group": "P2_1/m", "property": "electric field gradients and quadrupole couplings", "method": {"name": "r²SCAN+rVV10", "program": "dft", "known_error": "In our tests on 74 crystals, 83 quadrupole couplings of various elements lay typically 10% from the measured ones, and within 25% four times in five, though small ones can be far off."}, "notes": ["The gradients are for atoms at rest. Vzz is the tensor's principal value of largest size. A coupling is the size of eQVzz/h, for the isotope's tabulated quadrupole moment Q (Stone, IAEA, INDC(NDS)-0833, 2021). A site's number counts its element's sites in the structure's order.", "We haven't compared a gradient at Fr with measurement, so the known error doesn't cover it.", "The values leave out spin–orbit coupling.", "The remaining notes are on the crystal's structure and ground state.", "Nearly all the compounds of Fr from which the hull is built are copies of like elements' compounds, so a missing competing phase is likelier than usual.", "r²SCAN binds monovalent Cu in halides too weakly against divalent Cu and the metal, by 0.3 to 0.5 eV for each Cu atom in our tests against measurement. So it makes the real CuCl, CuBr and CuI unstable, and halides with less Cu too stable.", "r²SCAN+rVV10 puts Cu's and Ag's filled d levels too high, so such a compound's gap is typically 1 to 2 eV too narrow, and can close."], "caution": "Some of these results are doubtful; see the notes after them.", "values": {"sites": {"Fr": {"Vzz_1e21_V_per_m2": -6.87, "asymmetry": 0.46}, "Cu": {"Vzz_1e21_V_per_m2": -3.82, "asymmetry": 0.86, "Vzz_axis": "at 26° to its shortest bond (to Cl)", "isotope": "63Cu", "quadrupole_coupling_size_MHz": 20.3, "highest_NQR_line_MHz": 11.3}, "Br": {"Vzz_1e21_V_per_m2": -12.8, "asymmetry": 0.8, "isotope": "79Br", "quadrupole_coupling_size_MHz": 95.5, "highest_NQR_line_MHz": 52.5}, "Cl1": {"Vzz_1e21_V_per_m2": 7.98, "asymmetry": 0.72, "isotope": "35Cl", "quadrupole_coupling_size_MHz": 15.8, "highest_NQR_line_MHz": 8.54}, "Cl2": {"Vzz_1e21_V_per_m2": -7.25, "asymmetry": 0.17, "isotope": "35Cl", "quadrupole_coupling_size_MHz": 14.3, "highest_NQR_line_MHz": 7.2}}}, "structure": {"cell": {"a": 7.575, "b": 5.806, "c": 7.485, "beta": 107.1}, "sites": [["Fr", "2e", 0.1619, 0.25, 0.3243], ["Cu", "4f", 0.3723, 0.4741, 0.845], ["Br", "2e", 0.658, 0.25, 0.8901], ["Cl", "2e", 0.1122, 0.25, 0.8082], ["Cl", "2e", 0.6581, 0.25, 0.3842]], "relaxed_in": "r²SCAN+rVV10", "starting_structure": "a guess, made by putting other elements into another crystal's structure, with its cell estimated from like compounds, by learned potentials and a fit to DFT's volumes"}, "ground_state": {"method": "r²SCAN+rVV10", "program": "dft", "energy_above_hull_meV_per_atom": 5, "magnetic_order": "none"}, "notes_on_the_results": {"notes": ["By Löwdin's projections, Cu's d orbitals hold 9.89 electrons, and dxy + dx²−y² − (dxz + dyz)/2 − dz² is −0.02, with z along the axis of Vzz. These counts move charge from anions to cations, so they compare only between sites with like neighbours, and to about 0.03 electron. A positive imbalance makes Vzz more positive, but uneven p orbitals, which aren't counted, often outweigh it.", "Where the asymmetry is near 1, Vzz's sign and axis say little."]}, "run_times": {"this_property": ["r²SCAN+rVV10 single point with electric field gradients (12 atoms, 120 k-points): 39 s on 16 vCPUs (Intel Xeon).", "r²SCAN+rVV10 single point (12 atoms, 120 k-points): 9 s on 16 vCPUs (AMD EPYC).", "Together these used 13 vCPU-minutes."]}}